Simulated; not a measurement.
{"formula": "BiFeF6", "space_group": "R-3", "property": "electric field gradients and quadrupole couplings", "method": {"name": "r²SCAN+U (U = 2.5 eV on Fe)", "program": "dft", "known_error": "In our tests on 74 crystals, none a known magnet or with a U, 83 quadrupole couplings lay typically 10% from the measured ones, but small ones can be far off, and in four salts with nearly degenerate d orbitals Fe's Mössbauer splittings were mostly 1.6 to 3 times too large."}, "notes": ["The gradients are for atoms at rest. Vzz is the tensor's principal value of largest size. A coupling is the size of eQVzz/h, for the isotope's tabulated quadrupole moment Q (Stone, IAEA, INDC(NDS)-0833, 2021, and for Bi arXiv:2503.19488). The gradients are calculated with harder PAW data than usual, which can change the gradients at elements other than Bi by about a tenth.", "Spin–orbit coupling is left out, which can move the gradients at and beside Bi. In our tests it moved some heavy elements' by next to nothing, and Bi's in Bi₂Se₃ by over half.", "The gradients are those of the magnetic state, whose order, uneven filling of the orbitals or slight distortion can give a site a gradient or an asymmetry that the structure's symmetry forbids. Where it makes a site's atoms differ, the largest is given. An NQR line leaves out the hyperfine field of that order, which would split it.", "The remaining notes are on the crystal's structure and ground state.", "In our tests on five chlorides and bromides, the gap in r²SCAN with a U was up to 1.5 eV too narrow. We have tested no fluoride, whose gap may be several eV too narrow.", "r²SCAN+U can choose the wrong magnetic order, or give one to a crystal that really has none."], "values": {"sites": {"Bi": {"Vzz_1e21_V_per_m2": -3.01, "asymmetry": 0.11, "Vzz_axis": "along c", "isotope": "209Bi", "quadrupole_coupling_size_MHz": 30.8, "highest_NQR_line_MHz": 5.12}, "Fe": {"Vzz_1e21_V_per_m2": -0.56, "asymmetry": 0.02}, "F": {"Vzz_1e21_V_per_m2": 9.25, "asymmetry": 0.26}}}, "structure": {"cell": {"a": 5.344, "c": 14.754}, "sites": [["Bi", "3a", 0, 0, 0], ["Fe", "3b", 0, 0, 0.5], ["F", "18f", 0.0324, 0.3788, 0.2435]], "relaxed_in": "r²SCAN+U (U = 2.5 eV on Fe)", "starting_structure": "a calculated one, made by putting other elements into a structure from the Materials Project or the Crystallography Open Database and relaxing it with the learned potential PET-OMat"}, "ground_state": {"method": "r²SCAN+U", "program": "dft", "energy_above_hull_meV_per_atom": 54, "magnetic_order": "antiferromagnetic"}, "notes_on_the_results": {"notes": ["By Löwdin's projections, Bi's p orbital along the axis of Vzz holds 0.39 electrons, and the two across it 0.38 each on average. These counts move charge from anions to cations, so they compare only between sites with like neighbours, and to about 0.03 electron. In our tests an imbalance of under 0.2 electron followed the gradient poorly."]}, "run_times": {"this_property": ["r²SCAN+U single point with electric field gradients (16 atoms, 200 k-points, spin-polarised, 800 eV cutoff): 54 s on 16 vCPUs (AMD EPYC).", "r²SCAN+U single point (16 atoms, 200 k-points, spin-polarised): 33 s on 16 vCPUs (AMD EPYC).", "Together these used 23 vCPU-minutes."]}}